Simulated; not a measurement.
{"formula": "HfRuGa5", "space_group": "P4/mmm", "property": "Mössbauer parameters", "of": {"nucleus": "99Ru"}, "method": {"name": "r²SCAN", "program": "dft", "known_error": "In our tests its isomer shifts missed 11 measured ones by 0.06 mm/s on average, of a range of 1.9."}, "notes": ["The parameters are for atoms at rest. Velocities are for the γ ray of 89.4 keV. The coupling is eQVzz, for the excited level's tabulated quadrupole moment Q of +231 mb (Stone, IAEA, INDC(NDS)-0833, 2021).", "The isomer shift is against Ru metal, from the density at the nucleus by a straight line that is fitted to the measured shifts of 11 sites. Four of those are complex ions, which we calculated in salts of our own choice. We haven't compared this nucleus's calculated couplings with measured ones.", "Spin–orbit coupling is left out, which can move the gradients at and beside Hf. In our tests it moved some heavy elements' by next to nothing, and Bi's in Bi₂Se₃ by over half."], "caution": "Some of these results are doubtful; see the notes after them.", "values": {"sites": {"Ru": {"isomer_shift_mm_per_s": -0.41, "quadrupole_coupling_mm_per_s": 0.11, "Vzz_1e21_V_per_m2": 1.45, "asymmetry": 0, "Vzz_axis": "along c"}}}, "structure": {"cell": {"a": 4.186, "c": 6.665}, "sites": [["Hf", "1a", 0, 0, 0], ["Ru", "1b", 0, 0, 0.5], ["Ga", "1c", 0.5, 0.5, 0], ["Ga", "4i", 0, 0.5, 0.2968]], "relaxed_in": "r²SCAN", "starting_structure": "a calculated one from the Alexandria database"}, "ground_state": {"method": "r²SCAN", "program": "dft", "energy_above_hull_meV_per_atom": 45, "magnetic_order": "none"}, "notes_on_the_results": {"notes": ["At Ru, a coarser mesh of k-points changes the quadrupole coupling by 0.01 mm/s.", "By Löwdin's projections, Ru's d orbitals hold 7.64 electrons, and dxy + dx²−y² − (dxz + dyz)/2 − dz² is +0.07, with z along the axis of Vzz. These counts move charge from anions to cations, so they compare only between sites with like neighbours, and to about 0.03 electron. A positive imbalance makes Vzz more positive, but uneven p orbitals, which aren't counted, often outweigh it."]}, "run_times": {"this_property": ["r²SCAN single point with electric field gradients (7 atoms, 3,388 k-points): 13 s on 16 vCPUs (AMD EPYC).", "r²SCAN single point with electric field gradients (7 atoms, 1,620 k-points): 24 s on 4 vCPUs (AMD EPYC).", "r²SCAN single point (7 atoms, 720 k-points): 16 s on 4 vCPUs (AMD EPYC).", "Together these used 6.1 vCPU-minutes."]}}